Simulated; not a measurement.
{"formula": "CaHAt", "space_group": "P4/nmm", "property": "band gap", "method": {"name": "HSE06, without phonons or spin–orbit coupling, but for the values that name the coupling", "program": "dft", "known_error": "We have no test against measurement on compounds of At, and in our tests on ten ionic halides to which it gave 4 to 6 eV, HSE06 was 1.1 to 2.6 eV narrower than the measured band gap."}, "notes": ["The change that spin–orbit coupling makes to the gap is from HSE06 made self-consistent with it.", "The remaining notes are on the crystal's structure and ground state.", "Nearly all the compounds of At from which the hull is built are copies of like elements' compounds, so a missing competing phase is likelier than usual.", "Spin–orbit coupling, left out unless a result names it, is strong in At. In our r²SCAN tests it raised four astatides' formation energies by 0.2 eV per At atom, lowered KAtF₄'s by as much, and narrowed the astatides' gaps by up to 0.9 eV."], "structure": {"origin_choice": 2, "cell": {"a": 4.073, "c": 9.009}, "sites": [["Ca", "2c", 0.25, 0.25, 0.1299], ["H", "2a", 0.75, 0.25, 0], ["At", "2c", 0.25, 0.25, 0.6829]], "relaxed_in": "r²SCAN+rVV10", "starting_structure": "a guess, made by putting other elements into another crystal's structure, with its cell estimated from like compounds, by learned potentials and a fit to DFT's volumes"}, "values": {"band_gap_eV": 3.6, "gap_type": "indirect", "valence_top_at": "Z", "conduction_bottom_at": "M", "least_direct_gap_eV": 4.01, "least_direct_gap_at": "Z", "band_gap_with_spin_orbit_eV": 2.8, "least_direct_gap_with_spin_orbit_eV": 3.22}, "ground_state": {"method": "r²SCAN+rVV10", "program": "dft", "energy_above_hull_meV_per_atom": 0, "band_gap_eV": 3.17, "band_gap_with_spin_orbit_eV": 2.44, "magnetic_order": "none"}, "run_times": {"this_property": ["HSE06 single point with band energies (6 atoms, 36 k-points, bands at 5 k-points): 14 s on 16 vCPUs (Intel Xeon).", "HSE06 single point (6 atoms, 32 k-points): 9 s on 16 vCPUs (Intel Xeon).", "HSE06+SOC single point (6 atoms, 32 k-points): 71 s on 16 vCPUs (Intel Xeon).", "Together these used 25 vCPU-minutes."]}}